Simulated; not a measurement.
{"formula": "RbInCr2O8", "space_group": "C2/m", "property": "electric field gradients and quadrupole couplings", "method": {"name": "r²SCAN", "program": "dft", "known_error": "In our tests on 74 crystals, 83 quadrupole couplings of various elements lay typically 10% from the measured ones, and within 25% four times in five, though small ones can be far off."}, "notes": ["The gradients are for atoms at rest. Vzz is the tensor's principal value of largest size. A coupling is the size of eQVzz/h, for the isotope's tabulated quadrupole moment Q (Stone, IAEA, INDC(NDS)-0833, 2021). A site's number counts its element's sites in the structure's order.", "Spin–orbit coupling is left out, which can move the gradients at and beside In. In our tests it moved some heavy elements' by next to nothing, and Bi's in Bi₂Se₃ by over half.", "The remaining notes are on the crystal's structure and ground state.", "In a chromate or an alkali metal's vanadate, the gap in r²SCAN can be too wide, as four were by 15 to 23% in our tests."], "structure": {"cell": {"a": 8.822, "b": 5.66, "c": 8.187, "beta": 95.96}, "sites": [["Rb", "2a", 0, 0, 0], ["In", "2c", 0, 0, 0.5], ["Cr", "4i", 0.3807, 0, 0.704], ["O", "4i", 0.2421, 0, 0.5547], ["O", "4i", 0.3181, 0, 0.8801], ["O", "8j", 0.0138, 0.2588, 0.3116]], "relaxed_in": "r²SCAN", "starting_structure": "a calculated one from the Alexandria database"}, "values": {"sites": {"Rb": {"Vzz_1e21_V_per_m2": -5.08, "asymmetry": 0.19, "isotope": "87Rb", "quadrupole_coupling_size_MHz": 16.4, "highest_NQR_line_MHz": 8.25}, "In": {"Vzz_1e21_V_per_m2": 1.15, "asymmetry": 0.79, "Vzz_axis": "at 17° to its shortest bond (to O)", "isotope": "115In", "quadrupole_coupling_size_MHz": 21.5, "highest_NQR_line_MHz": 3.4}, "Cr": {"Vzz_1e21_V_per_m2": 1.01, "asymmetry": 0.64, "isotope": "53Cr", "quadrupole_coupling_size_MHz": 3.65, "highest_NQR_line_MHz": 1.95}, "O1": {"Vzz_1e21_V_per_m2": 4.63, "asymmetry": 0.43, "isotope": "17O", "quadrupole_coupling_size_MHz": 2.86, "highest_NQR_line_MHz": 0.832}, "O2": {"Vzz_1e21_V_per_m2": 2.15, "asymmetry": 0.18, "isotope": "17O", "quadrupole_coupling_size_MHz": 1.33, "highest_NQR_line_MHz": 0.396}, "O3": {"Vzz_1e21_V_per_m2": 5.76, "asymmetry": 0.38, "isotope": "17O", "quadrupole_coupling_size_MHz": 3.56, "highest_NQR_line_MHz": 1.04}}}, "ground_state": {"method": "r²SCAN", "program": "dft", "energy_above_hull_meV_per_atom": 0, "magnetic_order": "none"}, "notes_on_the_results": {"notes": ["By Löwdin's projections, In's p orbital along the axis of Vzz holds 0.37 electrons, and the two across it 0.38 each on average. These counts move charge from anions to cations, so they compare only between sites with like neighbours, and to about 0.03 electron. In our tests an imbalance of under 0.2 electron followed the gradient poorly."]}, "run_times": {"this_property": ["r²SCAN single point with electric field gradients (12 atoms, 196 k-points): 29 s on 4 vCPUs (Intel Xeon).", "r²SCAN single point (12 atoms, 196 k-points): 24 s on 4 vCPUs (Intel Xeon).", "Together these used 3.5 vCPU-minutes."]}}